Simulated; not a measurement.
{"formula": "SrCaFeO4", "space_group": "I4mm", "property": "magnetic moments under pressure", "method": {"name": "r²SCAN+U (U = 2.5 eV on Fe), from cells of slightly less and more volume with the shape and atoms relaxed, at 0 K", "program": "dft", "known_error": "In our tests of r²SCAN on three strongly magnetic metals, the net moment's fall with pressure was within 12% of the measured one in two of them, but three times too small in YFe₂, and in 29 crystals whose d ln m/d ln V was 1 or more, another meta-GGA found no magnetic order in half, and typically differed by a factor of two in the rest."}, "notes": ["The remaining notes are on the crystal's structure and ground state.", "r²SCAN+U can choose the wrong magnetic order, or give one to a crystal that really has none."], "caution": "The crystal's structure or ground state is in some doubt; see the notes after the results.", "structure": {"cell": {"a": 3.807, "c": 12.115}, "sites": [["Sr", "2a", 0, 0, 0], ["Ca", "2a", 0, 0, 0.2861], ["Fe", "2a", 0, 0, 0.6462], ["O", "2a", 0, 0, 0.4825], ["O", "2a", 0, 0, 0.8037], ["O", "4b", 0, 0.5, 0.1493]], "relaxed_in": "r²SCAN+U (U = 2.5 eV on Fe)", "starting_structure": "a calculated one from the Alexandria database"}, "values": {"log_moment_slope_with_log_volume": 0.22, "hydrostatic_bulk_modulus_GPa": 134}, "ground_state": {"method": "r²SCAN+U", "program": "dft", "energy_above_hull_meV_per_atom": 26, "magnetic_order": "ferromagnetic"}, "notes_on_the_results": {"notes": ["With 2% less and more volume (steps of 0.02 in ln V), and the shape and atoms relaxed, in the same magnetic order, the pressure changes by +2.80 and −2.54 GPa, which is a bulk modulus of 134 GPa. Each 1% of volume changes a by 0.36% and c by 0.28%.", "The integral of the spin density's size, which is 0.61 μB per atom, changes by −0.44% when squeezed and by +0.44% when stretched, so d ln m/d ln V is 0.22. The net moment doesn't change.", "The remaining notes are on the crystal's structure and ground state.", "The Fe ions lie on a symmetry axis and, by a rough count from the net moment, may have their d level partly filled, and no run started from a Jahn–Teller distortion that alternates from ion to ion. So r²SCAN+U could have missed a gap that needs such a distortion, or an order of the orbitals or charges.", "The crystal comes out as a metal with its U, which suits insulators: a U favours moments, and an order of charges or orbitals that would open a gap can be missed."]}, "run_times": {"this_property": ["r²SCAN+U relaxation in a fixed cell, 5 runs (7 atoms, 972 k-points, spin-polarised): from 12 s (4 steps) to 22 s (5 steps) on 16 vCPUs (AMD EPYC), summing to 85 s."]}}